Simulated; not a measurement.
{"material": "amorphous Hf₀.₇Al₀.₃O₁.₈₅ on monolayer MoS₂", "family": "amorphous insulators on monolayer channels", "design": {"channel": "MoS2", "host": "Hf", "guest": "Al", "share": 0.3, "nitrogen": 0}, "what": "one periodic stack of amorphous Hf₀.₇Al₀.₃O₁.₈₅ and monolayer MoS₂, with two interfaces", "formula": "Al12Hf28Mo12H8O78S24", "method": "A stack is periodic, with one perfect trigonal prismatic sheet of 12 formula units between the two faces of a film of the insulator. The film was melted and quenched alone by the learned potential PET-MAD, with every mass set to 25 u, and four hydrogens on each face, which extra anions balance (two H₂O in an oxide). Restraints kept it within 21 Å, the anions apart, and each hydrogen on an anion near its face. That potential, with D3's dispersion, laid the sheet on the film and set the stack's height. Then r²SCAN+rVV10 relaxed its atoms for up to about eight steps at Γ, and r²SCAN at one other k-point lined up the sheet and the film's middle by the potentials at their atoms. The insulator's edges are medians over 6 cells of the glass alone, which PET-MAD quenched and r²SCAN relaxed. They are from PBE0 with 1/ε∞ of exact exchange, in one snapshot of PET-MAD's zero-point and 300 K vibrations. The sheet is cut from the 2H crystal, as r²SCAN+rVV10 relaxes that. Its edges are the free sheet's in HSE06, each moved as spin–orbit coupling moves r²SCAN's. The code is our DFT code, but for the crystal, the spin–orbit shifts and the glass's ε∞, which are VASP's.", "check_against_measurements": {"summary": "This method failed its check, against 20 barriers for holes by photoemission on MoS₂ and WS₂ of one or more layers. A change of insulator was 1.31 eV off (root mean square), where 0.5 was allowed and predicting no change gives 1.28. The values were 1.0 eV off, and the worst, one each of TiO₂ and ZnO, 2.5 eV. Three changes of channel on silica were 0.95 eV off, against 0.57. Six conduction edges by internal photoemission were from 0.4 eV too low to 1.4 eV too high. These figures are from before hydrogen was tethered to the anions in the melt. The channel's gap, which the barrier for electrons subtracts, is unchecked, as are the density, the permittivity and the bonds.", "properties": {}}, "caveats": ["The barriers rest on the dipoles of the film's faces, which the potential and the assumed amount of hydrogen set, and the standard errors leave that out. The potential feels no long-range field, and nothing keeps a film unpolarised. So a stack's barriers are for the film's middle, between faces whose own can differ by 2 eV. An insulator that is grown on a sheet may meet it quite differently, and its screening of the sheet's gap isn't included.", "A stack has a gap if r²SCAN gives it over 0.3 eV at its one k-point. The others are averaged in, and the mean is unsound if they are the majority.", "By our own rule, a cell is partly crystallised if its cations' strongest Bragg peak is over half a perfect crystal's. Glassy ones have 0.15 to 0.4 of it, and some lie between.", "The hybrid's gaps of these glasses can miss those of real films by about 2 eV either way. Silica's is 9.9 eV against a measured 8.9 (Afanas'ev and Stesmans, 2000).", "The quick quench leaves defects in some films, such as molecules of water, or silicon with under four anions."], "against_photoemission": "This very pair wasn't compared. In the check's Hf₀.₆₄Al₀.₃₆O₁.₈₂ on multilayer MoS₂, the barrier for holes is 0.34 eV below one group's measured value. This design may miss by another amount.", "this_stack": {"electron_barrier_ev": 2.946, "hole_barrier_ev": 1.342, "r2scan_gap_at_one_k_point_ev": 2.136}, "mean_of_all_stacks": {"electron_barrier_ev": 2.3, "hole_barrier_ev": 1.988, "percent_with_a_gap": 100.0}, "partly_crystallised": false, "strongest_bragg_peak_of_the_cations": 0.252, "closest_pair_across_without_hydrogen": {"atoms": "S–O", "angstrom": 3.16}, "hydrogens_on_no_anion": 0, "oxygens_with_two_or_more_hydrogens": 0, "quench_ps": 13.8, "structure_from_learned_potential": {"lattice_angstrom": [[11.0, 0.0, 0.0], [-5.5, 9.526, 0.0], [0.0, 0.0, 24.437]], "sites_fractional": [["Mo", 0.1626, 0.6667, 0.0591], ["S", 0.8295, 0.3342, 0.9945], ["S", 0.831, 0.3347, 0.1219], ["Mo", 0.3307, 0.0028, 0.0595], ["S", 0.9973, 0.6677, 0.9951], ["S", 0.996, 0.6676, 0.1224], ["Mo", 0.1647, 0.1675, 0.0576], ["S", 0.8315, 0.834, 0.9942], ["S", 0.8301, 0.8345, 0.1216], ["Mo", 0.331, 0.501, 0.0575], ["S", 0.9971, 0.1679, 0.9942], ["S", 0.9961, 0.1683, 0.1194], ["Mo", 0.4987, 0.8343, 0.0587], ["S", 0.1641, 0.5024, 0.9944], ["S", 0.1642, 0.5002, 0.1217], ["Mo", 0.4977, 0.3342, 0.0584], ["S", 0.1647, 0.0003, 0.9949], ["S", 0.1629, 0.0018, 0.1223], ["Mo", 0.6648, 0.6674, 0.0577], ["S", 0.3318, 0.3343, 0.9941], ["S", 0.3305, 0.3351, 0.1215], ["Mo", 0.8291, 0.9996, 0.0575], ["S", 0.4984, 0.6683, 0.9942], ["S", 0.4986, 0.6664, 0.121], ["Mo", 0.664, 0.1674, 0.0586], ["S", 0.3299, 0.8358, 0.9973], ["S", 0.331, 0.8343, 0.1225], ["Mo", 0.8302, 0.5006, 0.0584], ["S", 0.497, 0.1671, 0.9953], ["S", 0.4985, 0.1693, 0.1226], ["Mo", 0.9973, 0.8346, 0.0585], ["S", 0.6642, 0.5001, 0.9946], ["S", 0.6639, 0.5014, 0.1218], ["Mo", 0.9968, 0.3357, 0.0575], ["S", 0.6631, 0.0011, 0.9945], ["S", 0.6652, 0.0013, 0.1221], ["Hf", 0.0018, 0.6785, 0.4229], ["O", 0.9055, 0.9022, 0.312], ["O", 0.9159, 0.8722, 0.5238], ["Hf", 0.7161, 0.1742, 0.5211], ["Hf", 0.4961, 0.6052, 0.5157], ["O", 0.796, 0.0335, 0.5557], ["Al", 0.2258, 0.2758, 0.5646], ["O", 0.756, 0.9399, 0.3935], ["Hf", 0.417, 0.0523, 0.6327], ["Hf", 0.1467, 0.4719, 0.6091], ["O", 0.8823, 0.1998, 0.7789], ["Hf", 0.0967, 0.3911, 0.4825], ["O", 0.5744, 0.7194, 0.3467], ["O", 0.1531, 0.5947, 0.7931], ["O", 0.2894, 0.6462, 0.3423], ["O", 0.2454, 0.9434, 0.6827], ["Hf", 0.0651, 0.1347, 0.7748], ["O", 0.0657, 0.1526, 0.2384], ["Hf", 0.9594, 0.0958, 0.6238], ["O", 0.3741, 0.328, 0.4013], ["O", 0.4571, 0.7, 0.2377], ["O", 0.7747, 0.6814, 0.7439], ["O", 0.4776, 0.602, 0.816], ["O", 0.677, 0.239, 0.446], ["Hf", 0.2467, 0.7328, 0.6968], ["O", 0.5836, 0.5852, 0.5811], ["O", 0.3648, 0.8394, 0.4555], ["Hf", 0.5688, 0.4021, 0.5829], ["O", 0.9526, 0.9036, 0.6458], ["Hf", 0.6042, 0.3415, 0.714], ["O", 0.1291, 0.5597, 0.5328], ["O", 0.1067, 0.9546, 0.7733], ["Hf", 0.4874, 0.3277, 0.3269], ["O", 0.8668, 0.7491, 0.391], ["O", 0.9392, 0.6681, 0.5988], ["O", 0.8795, 0.9633, 0.7464], ["Hf", 0.7476, 0.1356, 0.3917], ["O", 0.2657, 0.2036, 0.7405], ["Hf", 0.3213, 0.0462, 0.7553], ["O", 0.0309, 0.6824, 0.7004], ["O", 0.1875, 0.2475, 0.4786], ["O", 0.2692, 0.9311, 0.5714], ["O", 0.2804, 0.3923, 0.6304], ["O", 0.6326, 0.7838, 0.6664], ["O", 0.3729, 0.461, 0.3177], ["O", 0.8367, 0.5508, 0.4688], ["Al", 0.2047, 0.3048, 0.2836], ["Al", 0.0957, 0.1901, 0.4121], ["Hf", 0.3682, 0.7159, 0.8066], ["O", 0.5721, 0.0732, 0.5804], ["O", 0.1251, 0.0922, 0.5854], ["Hf", 0.8371, 0.9616, 0.478], ["Hf", 0.3646, 0.9973, 0.4003], ["Al", 0.4227, 0.6441, 0.3033], ["O", 0.9618, 0.5872, 0.3424], ["O", 0.5411, 0.4394, 0.4849], ["O", 0.0178, 0.0095, 0.4261], ["O", 0.0566, 0.2085, 0.6879], ["Al", 0.3439, 0.4677, 0.3905], ["Hf", 0.2863, 0.3915, 0.7117], ["O", 0.7657, 0.062, 0.6596], ["O", 0.4485, 0.889, 0.6585], ["Al", 0.7855, 0.4404, 0.3357], ["O", 0.1512, 0.8723, 0.3828], ["Hf", 0.0124, 0.4145, 0.759], ["O", 0.8285, 0.4097, 0.7258], ["O", 0.3723, 0.6276, 0.7254], ["O", 0.5408, 0.9845, 0.3744], ["O", 0.4073, 0.6042, 0.4372], ["O", 0.3769, 0.2665, 0.5484], ["O", 0.5189, 0.1267, 0.7119], ["O", 0.6539, 0.772, 0.4732], ["O", 0.9337, 0.1844, 0.4397], ["O", 0.389, 0.7703, 0.8814], ["O", 0.1582, 0.3805, 0.3988], ["O", 0.1085, 0.1634, 0.338], ["Hf", 0.5911, 0.6779, 0.7354], ["O", 0.1283, 0.4903, 0.6916], ["Hf", 0.743, 0.0271, 0.7398], ["O", 0.3329, 0.8641, 0.7679], ["O", 0.3751, 0.1185, 0.4574], ["O", 0.7118, 0.4681, 0.6492], ["Al", 0.6711, 0.4025, 0.4554], ["Hf", 0.961, 0.8236, 0.7192], ["O", 0.4932, 0.2406, 0.7926], ["Hf", 0.6031, 0.8984, 0.6122], ["Al", 0.7555, 0.7999, 0.3569], ["O", 0.3415, 0.2747, 0.258], ["O", 0.6639, 0.0119, 0.4683], ["Hf", 0.0859, 0.4929, 0.347], ["Al", 0.3681, 0.2706, 0.473], ["O", 0.701, 0.3624, 0.5401], ["Hf", 0.0503, 0.877, 0.5745], ["O", 0.8163, 0.1048, 0.3059], ["O", 0.9074, 0.3416, 0.5118], ["O", 0.5878, 0.8548, 0.7743], ["O", 0.9452, 0.442, 0.6147], ["Al", 0.8932, 0.5314, 0.6624], ["Hf", 0.2799, 0.7755, 0.5332], ["Al", 0.9562, 0.0745, 0.295], ["O", 0.4131, 0.1305, 0.3388], ["O", 0.2367, 0.6856, 0.6165], ["O", 0.4725, 0.2577, 0.6441], ["Hf", 0.9273, 0.5331, 0.5404], ["O", 0.657, 0.427, 0.384], ["O", 0.8498, 0.3247, 0.3524], ["O", 0.1575, 0.3533, 0.7783], ["O", 0.4674, 0.7687, 0.5494], ["O", 0.0719, 0.539, 0.4303], ["O", 0.2869, 0.4659, 0.533], ["O", 0.0564, 0.2755, 0.5701], ["O", 0.0725, 0.1218, 0.8542], ["Al", 0.0193, 0.9149, 0.3698], ["O", 0.0825, 0.7488, 0.5028], ["Hf", 0.5309, 0.8202, 0.4209], ["O", 0.4998, 0.4614, 0.7208], ["O", 0.6619, 0.3951, 0.2839], ["O", 0.108, 0.3913, 0.2851], ["H", 0.0387, 0.1663, 0.202], ["H", 0.401, 0.7284, 0.2174], ["H", 0.3156, 0.1928, 0.2361], ["H", 0.8356, 0.1937, 0.2902], ["H", 0.5281, 0.621, 0.85], ["H", 0.0725, 0.1839, 0.8817], ["H", 0.4609, 0.2924, 0.8141], ["H", 0.3771, 0.8004, 0.9169]]}, "structure_after_r2scan": {"lattice_angstrom": [[11.0, 0.0, 0.0], [-5.5, 9.526, 0.0], [0.0, 0.0, 24.437]], "sites_fractional": [["Mo", 0.2358, 0.7715, 0.057], ["S", 0.9027, 0.4384, 0.9931], ["S", 0.9021, 0.4385, 0.1211], ["Mo", 0.403, 0.1058, 0.0569], ["S", 0.0696, 0.7717, 0.9929], ["S", 0.0694, 0.772, 0.1208], ["Mo", 0.2368, 0.272, 0.0568], ["S", 0.9031, 0.9383, 0.9925], ["S", 0.9022, 0.9377, 0.1203], ["Mo", 0.4031, 0.6054, 0.057], ["S", 0.0697, 0.2722, 0.993], ["S", 0.069, 0.2716, 0.1201], ["Mo", 0.5701, 0.9383, 0.0566], ["S", 0.2352, 0.6041, 0.9934], ["S", 0.2362, 0.6053, 0.1211], ["Mo", 0.5695, 0.4385, 0.057], ["S", 0.2364, 0.1056, 0.9928], ["S", 0.2364, 0.1052, 0.1208], ["Mo", 0.7361, 0.7717, 0.0565], ["S", 0.4031, 0.4388, 0.9929], ["S", 0.4031, 0.4388, 0.121], ["Mo", 0.9024, 0.1045, 0.0564], ["S", 0.5694, 0.7713, 0.9925], ["S", 0.5706, 0.7725, 0.1204], ["Mo", 0.736, 0.2717, 0.057], ["S", 0.4026, 0.9387, 0.9934], ["S", 0.4034, 0.9386, 0.1206], ["Mo", 0.9027, 0.6052, 0.0569], ["S", 0.5697, 0.2722, 0.993], ["S", 0.5694, 0.2719, 0.121], ["Mo", 0.0697, 0.9386, 0.0567], ["S", 0.736, 0.6046, 0.9929], ["S", 0.7361, 0.6054, 0.1208], ["Mo", 0.069, 0.4387, 0.0572], ["S", 0.7361, 0.1053, 0.9927], ["S", 0.7362, 0.1046, 0.1207], ["Hf", 0.9819, 0.6475, 0.4241], ["O", 0.8872, 0.873, 0.3124], ["O", 0.8982, 0.8431, 0.5241], ["Hf", 0.6972, 0.143, 0.5216], ["Hf", 0.4759, 0.5754, 0.5162], ["O", 0.7769, 0.0025, 0.556], ["Al", 0.207, 0.2461, 0.5667], ["O", 0.7351, 0.9085, 0.3935], ["Hf", 0.3988, 0.0246, 0.6325], ["Hf", 0.125, 0.4407, 0.6105], ["O", 0.8596, 0.171, 0.7788], ["Hf", 0.0776, 0.3604, 0.4834], ["O", 0.5544, 0.691, 0.3448], ["O", 0.1325, 0.5632, 0.7967], ["O", 0.2696, 0.6184, 0.3419], ["O", 0.227, 0.9158, 0.6823], ["Hf", 0.0428, 0.1043, 0.7744], ["O", 0.0417, 0.1272, 0.237], ["Hf", 0.9387, 0.0651, 0.6244], ["O", 0.3533, 0.2952, 0.402], ["O", 0.4284, 0.653, 0.2351], ["O", 0.7519, 0.6514, 0.7458], ["O", 0.4555, 0.5754, 0.8186], ["O", 0.6583, 0.2083, 0.4464], ["Hf", 0.2277, 0.7057, 0.6964], ["O", 0.5648, 0.556, 0.581], ["O", 0.3442, 0.8079, 0.4559], ["Hf", 0.5498, 0.3728, 0.5833], ["O", 0.9309, 0.8727, 0.6462], ["Hf", 0.5847, 0.3137, 0.7142], ["O", 0.1095, 0.5282, 0.5336], ["O", 0.085, 0.9257, 0.7728], ["Hf", 0.4655, 0.2964, 0.3277], ["O", 0.8452, 0.7185, 0.3917], ["O", 0.9211, 0.6378, 0.5994], ["O", 0.8567, 0.934, 0.746], ["Hf", 0.7282, 0.1047, 0.3922], ["O", 0.2447, 0.175, 0.7413], ["Hf", 0.3006, 0.0174, 0.7549], ["O", 0.0105, 0.6547, 0.7011], ["O", 0.1672, 0.2172, 0.4785], ["O", 0.2491, 0.8995, 0.5719], ["O", 0.2607, 0.3628, 0.6316], ["O", 0.6094, 0.7516, 0.667], ["O", 0.3519, 0.4294, 0.319], ["O", 0.8167, 0.5183, 0.4688], ["Al", 0.1846, 0.2771, 0.2846], ["Al", 0.0756, 0.1597, 0.4121], ["Hf", 0.3463, 0.6897, 0.8084], ["O", 0.5524, 0.0425, 0.5805], ["O", 0.1062, 0.0621, 0.5871], ["Hf", 0.8167, 0.9297, 0.4783], ["Hf", 0.3444, 0.9661, 0.4008], ["Al", 0.4008, 0.6118, 0.3028], ["O", 0.9406, 0.5562, 0.3431], ["O", 0.5203, 0.4074, 0.4856], ["O", 0.9983, 0.9794, 0.4255], ["O", 0.0351, 0.1791, 0.6886], ["Al", 0.3232, 0.4349, 0.3918], ["Hf", 0.266, 0.3631, 0.713], ["O", 0.745, 0.0307, 0.6597], ["O", 0.4291, 0.8606, 0.659], ["Al", 0.7643, 0.409, 0.3362], ["O", 0.1311, 0.8411, 0.3836], ["Hf", 0.9925, 0.3868, 0.7603], ["O", 0.8082, 0.3822, 0.7261], ["O", 0.35, 0.6007, 0.7276], ["O", 0.5208, 0.9544, 0.3749], ["O", 0.3873, 0.5731, 0.4372], ["O", 0.3564, 0.2347, 0.5495], ["O", 0.5002, 0.0977, 0.7118], ["O", 0.6332, 0.741, 0.4733], ["O", 0.913, 0.1531, 0.4395], ["O", 0.3732, 0.7605, 0.8819], ["O", 0.1376, 0.3503, 0.3986], ["O", 0.0882, 0.1367, 0.3375], ["Hf", 0.569, 0.6501, 0.737], ["O", 0.1079, 0.4628, 0.6927], ["Hf", 0.7206, 0.9998, 0.7402], ["O", 0.3103, 0.835, 0.7684], ["O", 0.3554, 0.087, 0.4581], ["O", 0.6919, 0.4405, 0.6493], ["Al", 0.6504, 0.3701, 0.4563], ["Hf", 0.9365, 0.7933, 0.7201], ["O", 0.4732, 0.2124, 0.7922], ["Hf", 0.5821, 0.8673, 0.6128], ["Al", 0.7348, 0.7694, 0.3567], ["O", 0.3178, 0.2425, 0.2585], ["O", 0.6445, 0.981, 0.4686], ["Hf", 0.0668, 0.4646, 0.3473], ["Al", 0.3467, 0.2381, 0.4741], ["O", 0.6812, 0.3317, 0.5402], ["Hf", 0.0312, 0.8472, 0.5756], ["O", 0.7969, 0.0752, 0.3063], ["O", 0.8883, 0.3106, 0.5124], ["O", 0.5673, 0.8274, 0.7752], ["O", 0.9242, 0.4112, 0.6156], ["Al", 0.8731, 0.5032, 0.6628], ["Hf", 0.2592, 0.7441, 0.5338], ["Al", 0.9362, 0.0445, 0.2948], ["O", 0.3913, 0.0991, 0.3391], ["O", 0.2177, 0.655, 0.6168], ["O", 0.453, 0.2298, 0.645], ["Hf", 0.9072, 0.5018, 0.541], ["O", 0.6352, 0.3935, 0.3847], ["O", 0.8296, 0.2938, 0.352], ["O", 0.135, 0.3227, 0.7785], ["O", 0.4471, 0.7376, 0.5498], ["O", 0.0541, 0.5101, 0.4307], ["O", 0.268, 0.4345, 0.5334], ["O", 0.0372, 0.245, 0.5712], ["O", 0.0471, 0.0949, 0.8547], ["Al", 0.9982, 0.8816, 0.3703], ["O", 0.0619, 0.7165, 0.5034], ["Hf", 0.5101, 0.79, 0.4211], ["O", 0.479, 0.4342, 0.7224], ["O", 0.6401, 0.3638, 0.2845], ["O", 0.0911, 0.3668, 0.284], ["H", 0.0115, 0.1619, 0.2067], ["H", 0.3528, 0.6366, 0.2109], ["H", 0.2898, 0.1591, 0.2371], ["H", 0.8178, 0.1665, 0.2926], ["H", 0.5088, 0.5939, 0.8519], ["H", 0.0537, 0.1649, 0.8799], ["H", 0.4417, 0.2664, 0.8129], ["H", 0.374, 0.8156, 0.9123]]}, "definitions": "The barrier for holes is the channel's valence edge less the insulator's, and that for electrons is the insulator's conduction edge less the channel's. By our own rule, the glass's valence edge passes over one filled level for every 20 anions, which in oxides usually puts it 0.2 to 0.7 eV under the highest, and with nitrogen can put it further. Its conduction edge passes over up to as many empty levels that are spread over fewer than ten atoms.", "run_times": ["r²SCAN and HSE06 on the channel in our DFT code, 2 runs (3 to 12 atoms): 8 to 30 s each on 16 vCPUs (AMD EPYC, Intel Xeon).", "melt, quench and vibrations of the glass with PET-MAD, 6 runs (114 atoms): 2,317 to 2,909 s each on 4 vCPUs (AMD EPYC).", "r²SCAN relaxation of the glass in our DFT code, 6 runs (114 atoms): 196 to 564 s each on 16 vCPUs (AMD EPYC, Intel Xeon).", "levels of the glass in our DFT code, once with HSE06 and twice with dielectric-dependent PBE0, 6 runs (114 atoms): 466 to 752 s each on 16 vCPUs (AMD EPYC).", "melt and quench of the film with PET-MAD, 16 runs (126 atoms): 945 to 2,497 s each on 4 vCPUs (AMD EPYC, Intel Xeon).", "relaxation of the sheet on the film with PET-MAD and D3, 16 runs (162 atoms): 515 to 1,182 s each on 4 vCPUs (AMD EPYC).", "r²SCAN+rVV10 relaxation of the stack in our DFT code, 16 runs (162 atoms): 81 to 171 s each on 16 vCPUs (AMD EPYC, Intel Xeon)."]}